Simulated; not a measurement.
{"material": "amorphous Nb₀.₉Si₀.₁O₂.₄₅ on 4H-SiC", "family": "amorphous insulators on GaN and silicon carbide", "design": {"channel": "4H-SiC", "host": "Nb", "guest": "Si", "share": 0.1, "nitrogen": 0}, "what": "one periodic stack of amorphous Nb₀.₉Si₀.₁O₂.₄₅ and 4H-SiC(0001), with two interfaces", "formula": "Nb24C120H24O78Si123", "method": "Quenched from the melt with the learned potential PET-MAD, and partly relaxed in r²SCAN with the channel's inner planes held. The barriers use this stack's line-up, HSE06 edges for the channel, and dielectric-dependent PBE0 edges for the vibrating glass. The channel is two mirrored halves, whose backs are capped with hydrogen and face each other across a gap.", "check_against_measurements": {"summary": "Barriers for holes were compared with 18 photoemission values from three groups, mostly of simple oxides on GaN. A change of insulator within one group's values was 0.63 eV off, against 1.03 eV for predicting no change, but among the metal oxides alone it was hardly better than predicting no change. Barriers for electrons failed the same check (1.6 eV off, no better than no change), and oxynitrides, the interface's own dipole and the other properties are unchecked.", "properties": {"barrier for holes": {"bar": "missed, with an error in a change of 0.63 eV, where 0.5 was allowed and predicting no change gives 1.03", "least_change_taken_as_resolved": "0.65 eV"}}, "failed": {"barrier for electrons": "an error in a change of 1.63 eV, against a bar of 0.50 and 1.60 for predicting no change"}}, "known_limit": "Against 12 measured cases on GaN and SiC, ten of this method's conduction edges were within about 0.8 eV, as often high as low. MgO's was about 3 eV too low, and that of an oxide of Al and Ti 1.5 eV too high. So a change in the barrier for electrons between insulators was no better than predicting none.", "caveats": ["By our own rule, a cell is partly crystallised if its cations' strongest Bragg peak is over half a perfect crystal's. Glassy ones have 0.15 to 0.4 of it, and some lie between.", "The hybrid's gaps of these glasses can miss those of real films by about 2 eV either way. Silica's is 9.9 eV against a measured 8.9 (Afanas'ev and Stesmans, 2000), and MgO's barriers on GaN are 2.3 eV for holes and 0.1 for electrons, against a measured 1.2 and 2.8 (Supardan and colleagues, 2019)."], "quench_ps": 13.8, "partly_crystallised": false, "strongest_bragg_peak_of_the_cations": 0.36, "barriers_ev": {"electrons": -0.425, "holes": 2.507}, "r2scan_gap_at_one_k_point_ev": 1.955, "largest_force_left_ev_angstrom": 0.095, "structure_from_learned_potential": {"lattice_angstrom": [[9.228, 5.328, 0.0], [-9.228, 5.328, 0.0], [0.0, 0.0, 48.151]], "sites_fractional": [["Si", 0.0031, 0.5029, 0.5685], ["Si", 0.1691, 0.8346, 0.5691], ["Si", 0.0016, 0.0036, 0.5684], ["Si", 0.1637, 0.3341, 0.5687], ["Si", 0.3323, 0.671, 0.5707], ["Si", 0.33, 0.1693, 0.5689], ["Si", 0.5024, 0.5008, 0.5708], ["Si", 0.6689, 0.8368, 0.5703], ["Si", 0.5032, 0.0078, 0.5696], ["Si", 0.6708, 0.3359, 0.5682], ["Si", 0.8379, 0.6701, 0.5692], ["Si", 0.8341, 0.1733, 0.569], ["C", 0.1684, 0.6691, 0.5555], ["C", 0.3344, 0.0034, 0.5567], ["C", 0.1661, 0.1698, 0.555], ["C", 0.3351, 0.5032, 0.5579], ["C", 0.5011, 0.8369, 0.5576], ["C", 0.5008, 0.3348, 0.5567], ["C", 0.6682, 0.6688, 0.5572], ["C", 0.8337, 0.0036, 0.5568], ["C", 0.6678, 0.1689, 0.555], ["C", 0.8362, 0.5035, 0.5558], ["C", 0.0028, 0.8369, 0.5561], ["C", 0.0004, 0.3362, 0.5552], ["Si", 0.167, 0.6669, 0.5168], ["Si", 0.3335, 0.0006, 0.5172], ["Si", 0.1664, 0.1672, 0.5165], ["Si", 0.3337, 0.5008, 0.5177], ["Si", 0.5, 0.8339, 0.5176], ["Si", 0.4999, 0.3336, 0.5172], ["Si", 0.6667, 0.6669, 0.5175], ["Si", 0.8331, 0.0006, 0.5172], ["Si", 0.6667, 0.1667, 0.5166], ["Si", 0.834, 0.5007, 0.5168], ["Si", 0.0005, 0.8338, 0.5169], ["Si", 0.9999, 0.3336, 0.5166], ["C", 0.1667, 0.5, 0.5039], ["C", 0.3333, 0.8333, 0.5039], ["C", 0.1667, 1.0, 0.5039], ["C", 0.3333, 0.3333, 0.5039], ["C", 0.5, 0.6667, 0.5039], ["C", 0.5, 0.1667, 0.5039], ["C", 0.6667, 0.5, 0.5039], ["C", 0.8333, 0.8333, 0.5039], ["C", 0.6667, 1.0, 0.5039], ["C", 0.8333, 0.3333, 0.5039], ["C", 0.0, 0.6667, 0.5039], ["C", 0.0, 0.1667, 0.5039], ["Si", 0.1667, 0.5, 0.4645], ["Si", 0.3333, 0.8333, 0.4645], ["Si", 0.1667, 1.0, 0.4645], ["Si", 0.3333, 0.3333, 0.4645], ["Si", 0.5, 0.6667, 0.4645], ["Si", 0.5, 0.1667, 0.4645], ["Si", 0.6667, 0.5, 0.4645], ["Si", 0.8333, 0.8333, 0.4645], ["Si", 0.6667, 1.0, 0.4645], ["Si", 0.8333, 0.3333, 0.4645], ["Si", 0.0, 0.6667, 0.4645], ["Si", 0.0, 0.1667, 0.4645], ["C", 0.1667, 0.6667, 0.4514], ["C", 0.3333, 0.0, 0.4514], ["C", 0.1667, 0.1667, 0.4514], ["C", 0.3333, 0.5, 0.4514], ["C", 0.5, 0.8333, 0.4514], ["C", 0.5, 0.3333, 0.4514], ["C", 0.6667, 0.6667, 0.4514], ["C", 0.8333, 0.0, 0.4514], ["C", 0.6667, 0.1667, 0.4514], ["C", 0.8333, 0.5, 0.4514], ["C", 0.0, 0.8333, 0.4514], ["C", 0.0, 0.3333, 0.4514], ["Si", 0.1667, 0.6667, 0.4122], ["Si", 0.3333, 0.0, 0.4122], ["Si", 0.1667, 0.1667, 0.4122], ["Si", 0.3333, 0.5, 0.4122], ["Si", 0.5, 0.8333, 0.4122], ["Si", 0.5, 0.3333, 0.4122], ["Si", 0.6667, 0.6667, 0.4122], ["Si", 0.8333, 0.0, 0.4122], ["Si", 0.6667, 0.1667, 0.4122], ["Si", 0.8333, 0.5, 0.4122], ["Si", 0.0, 0.8333, 0.4122], ["Si", 0.0, 0.3333, 0.4122], ["C", 1.0, 0.5, 0.3993], ["C", 0.1667, 0.8333, 0.3993], ["C", 0.0, 0.0, 0.3993], ["C", 0.1667, 0.3333, 0.3993], ["C", 0.3333, 0.6667, 0.3993], ["C", 0.3333, 0.1667, 0.3993], ["C", 0.5, 0.5, 0.3993], ["C", 0.6667, 0.8333, 0.3993], ["C", 0.5, 1.0, 0.3993], ["C", 0.6667, 0.3333, 0.3993], ["C", 0.8333, 0.6667, 0.3993], ["C", 0.8333, 0.1667, 0.3993], ["Si", 1.0, 0.5, 0.36], ["Si", 0.1667, 0.8333, 0.36], ["Si", 0.0, 0.0, 0.36], ["Si", 0.1667, 0.3333, 0.36], ["Si", 0.3333, 0.6667, 0.36], ["Si", 0.3333, 0.1667, 0.36], ["Si", 0.5, 0.5, 0.36], ["Si", 0.6667, 0.8333, 0.36], ["Si", 0.5, 1.0, 0.36], ["Si", 0.6667, 0.3333, 0.36], ["Si", 0.8333, 0.6667, 0.36], ["Si", 0.8333, 0.1667, 0.36], ["C", 0.1667, 0.6667, 0.3469], ["C", 0.3333, 0.0, 0.3469], ["C", 0.1667, 0.1667, 0.3469], ["C", 0.3333, 0.5, 0.3469], ["C", 0.5, 0.8333, 0.3469], ["C", 0.5, 0.3333, 0.3469], ["C", 0.6667, 0.6667, 0.3469], ["C", 0.8333, 0.0, 0.3469], ["C", 0.6667, 0.1667, 0.3469], ["C", 0.8333, 0.5, 0.3469], ["C", 0.0, 0.8333, 0.3469], ["C", 0.0, 0.3333, 0.3469], ["H", 0.1667, 0.6667, 0.3246], ["H", 0.3333, 0.0, 0.3246], ["H", 0.1667, 0.1667, 0.3246], ["H", 0.3333, 0.5, 0.3246], ["H", 0.5, 0.8333, 0.3246], ["H", 0.5, 0.3333, 0.3246], ["H", 0.6667, 0.6667, 0.3246], ["H", 0.8333, 0.0, 0.3246], ["H", 0.6667, 0.1667, 0.3246], ["H", 0.8333, 0.5, 0.3246], ["H", 0.0, 0.8333, 0.3246], ["H", 0.0, 0.3333, 0.3246], ["Si", 0.9985, 0.5021, 0.0], ["Si", 0.1636, 0.8325, 0.9992], ["Si", 0.9969, 0.0024, 0.999], ["Si", 0.1674, 0.3358, 0.0011], ["Si", 0.3333, 0.6635, 0.9992], ["Si", 0.3329, 0.1679, 0.0008], ["Si", 0.4955, 0.4983, 0.0001], ["Si", 0.6694, 0.8377, 0.9985], ["Si", 0.5005, 0.0026, 0.9997], ["Si", 0.6638, 0.3379, 0.0004], ["Si", 0.833, 0.6671, 1.0], ["Si", 0.8353, 0.1707, 0.001], ["C", 0.1676, 0.6681, 0.0124], ["C", 0.3313, 0.9989, 0.0124], ["C", 0.1646, 0.1662, 0.0127], ["C", 0.3332, 0.5008, 0.0142], ["C", 0.5004, 0.8341, 0.0117], ["C", 0.4977, 0.3344, 0.0141], ["C", 0.6651, 0.6678, 0.0115], ["C", 0.8325, 0.0022, 0.0134], ["C", 0.6671, 0.1703, 0.0126], ["C", 0.8323, 0.5012, 0.0135], ["C", 0.9991, 0.8361, 0.0124], ["C", 0.0002, 0.3366, 0.0131], ["Si", 0.167, 0.667, 0.0519], ["Si", 0.3327, 0.9994, 0.052], ["Si", 0.1661, 0.1663, 0.0521], ["Si", 0.3335, 0.5002, 0.0526], ["Si", 0.5002, 0.8333, 0.0516], ["Si", 0.4996, 0.3338, 0.0526], ["Si", 0.6663, 0.667, 0.0517], ["Si", 0.8331, 0.0, 0.0523], ["Si", 0.6667, 0.1673, 0.0521], ["Si", 0.8332, 0.5002, 0.0524], ["Si", 1.0, 0.8341, 0.0519], ["Si", 0.0, 0.3341, 0.0524], ["C", 0.1667, 0.5, 0.0653], ["C", 0.3333, 0.8333, 0.0653], ["C", 0.1667, 1.0, 0.0653], ["C", 0.3333, 0.3333, 0.0653], ["C", 0.5, 0.6667, 0.0653], ["C", 0.5, 0.1667, 0.0653], ["C", 0.6667, 0.5, 0.0653], ["C", 0.8333, 0.8333, 0.0653], ["C", 0.6667, 1.0, 0.0653], ["C", 0.8333, 0.3333, 0.0653], ["C", 0.0, 0.6667, 0.0653], ["C", 0.0, 0.1667, 0.0653], ["Si", 0.1667, 0.5, 0.1046], ["Si", 0.3333, 0.8333, 0.1046], ["Si", 0.1667, 1.0, 0.1046], ["Si", 0.3333, 0.3333, 0.1046], ["Si", 0.5, 0.6667, 0.1046], ["Si", 0.5, 0.1667, 0.1046], ["Si", 0.6667, 0.5, 0.1046], ["Si", 0.8333, 0.8333, 0.1046], ["Si", 0.6667, 1.0, 0.1046], ["Si", 0.8333, 0.3333, 0.1046], ["Si", 0.0, 0.6667, 0.1046], ["Si", 0.0, 0.1667, 0.1046], ["C", 0.1667, 0.6667, 0.1177], ["C", 0.3333, 0.0, 0.1177], ["C", 0.1667, 0.1667, 0.1177], ["C", 0.3333, 0.5, 0.1177], ["C", 0.5, 0.8333, 0.1177], ["C", 0.5, 0.3333, 0.1177], ["C", 0.6667, 0.6667, 0.1177], ["C", 0.8333, 0.0, 0.1177], ["C", 0.6667, 0.1667, 0.1177], ["C", 0.8333, 0.5, 0.1177], ["C", 0.0, 0.8333, 0.1177], ["C", 0.0, 0.3333, 0.1177], ["Si", 0.1667, 0.6667, 0.1569], ["Si", 0.3333, 0.0, 0.1569], ["Si", 0.1667, 0.1667, 0.1569], ["Si", 0.3333, 0.5, 0.1569], ["Si", 0.5, 0.8333, 0.1569], ["Si", 0.5, 0.3333, 0.1569], ["Si", 0.6667, 0.6667, 0.1569], ["Si", 0.8333, 0.0, 0.1569], ["Si", 0.6667, 0.1667, 0.1569], ["Si", 0.8333, 0.5, 0.1569], ["Si", 0.0, 0.8333, 0.1569], ["Si", 0.0, 0.3333, 0.1569], ["C", 1.0, 0.5, 0.1698], ["C", 0.1667, 0.8333, 0.1698], ["C", 0.0, 0.0, 0.1698], ["C", 0.1667, 0.3333, 0.1698], ["C", 0.3333, 0.6667, 0.1698], ["C", 0.3333, 0.1667, 0.1698], ["C", 0.5, 0.5, 0.1698], ["C", 0.6667, 0.8333, 0.1698], ["C", 0.5, 1.0, 0.1698], ["C", 0.6667, 0.3333, 0.1698], ["C", 0.8333, 0.6667, 0.1698], ["C", 0.8333, 0.1667, 0.1698], ["Si", 1.0, 0.5, 0.2092], ["Si", 0.1667, 0.8333, 0.2092], ["Si", 0.0, 0.0, 0.2092], ["Si", 0.1667, 0.3333, 0.2092], ["Si", 0.3333, 0.6667, 0.2092], ["Si", 0.3333, 0.1667, 0.2092], ["Si", 0.5, 0.5, 0.2092], ["Si", 0.6667, 0.8333, 0.2092], ["Si", 0.5, 1.0, 0.2092], ["Si", 0.6667, 0.3333, 0.2092], ["Si", 0.8333, 0.6667, 0.2092], ["Si", 0.8333, 0.1667, 0.2092], ["C", 0.1667, 0.6667, 0.2223], ["C", 0.3333, 0.0, 0.2223], ["C", 0.1667, 0.1667, 0.2223], ["C", 0.3333, 0.5, 0.2223], ["C", 0.5, 0.8333, 0.2223], ["C", 0.5, 0.3333, 0.2223], ["C", 0.6667, 0.6667, 0.2223], ["C", 0.8333, 0.0, 0.2223], ["C", 0.6667, 0.1667, 0.2223], ["C", 0.8333, 0.5, 0.2223], ["C", 0.0, 0.8333, 0.2223], ["C", 0.0, 0.3333, 0.2223], ["H", 0.1667, 0.6667, 0.2445], ["H", 0.3333, 0.0, 0.2445], ["H", 0.1667, 0.1667, 0.2445], ["H", 0.3333, 0.5, 0.2445], ["H", 0.5, 0.8333, 0.2445], ["H", 0.5, 0.3333, 0.2445], ["H", 0.6667, 0.6667, 0.2445], ["H", 0.8333, 0.0, 0.2445], ["H", 0.6667, 0.1667, 0.2445], ["H", 0.8333, 0.5, 0.2445], ["H", 0.0, 0.8333, 0.2445], ["H", 0.0, 0.3333, 0.2445], ["Nb", 0.3174, 0.7359, 0.8946], ["O", 0.0115, 0.0126, 0.6024], ["O", 0.3429, 0.3372, 0.9238], ["O", 0.0136, 0.1961, 0.6471], ["O", 0.7346, 0.9161, 0.6845], ["Nb", 0.5288, 0.4551, 0.6434], ["O", 0.1123, 0.4477, 0.8071], ["O", 0.9921, 0.5128, 0.9661], ["O", 0.4834, 0.4107, 0.6852], ["Nb", 0.6964, 0.8429, 0.644], ["O", 0.0608, 0.1973, 0.838], ["O", 0.1264, 0.3899, 0.9184], ["O", 0.0191, 0.6911, 0.6461], ["O", 0.3974, 0.6312, 0.9101], ["O", 0.232, 0.8177, 0.7139], ["O", 0.741, 0.0469, 0.8532], ["O", 0.7315, 0.5469, 0.6486], ["O", 0.1358, 0.6574, 0.9159], ["O", 0.39, 0.8588, 0.864], ["O", 0.3051, 0.3393, 0.6476], ["O", 0.2388, 0.9777, 0.8108], ["O", 0.1085, 0.8564, 0.7626], ["O", 0.6838, 0.3327, 0.6016], ["Nb", 0.9596, 0.477, 0.8028], ["O", 0.9546, 0.5941, 0.8294], ["O", 0.8466, 0.1727, 0.9663], ["O", 0.9158, 0.2913, 0.8712], ["O", 0.8591, 0.2135, 0.7082], ["O", 0.9039, 0.7032, 0.9118], ["Nb", 0.0327, 0.4478, 0.8953], ["Si", 0.1055, 0.9434, 0.7898], ["Nb", 0.7141, 0.216, 0.8472], ["O", 0.1756, 0.3458, 0.9675], ["Nb", 0.0441, 0.3344, 0.7248], ["O", 0.1728, 0.5703, 0.8706], ["Si", 0.523, 0.0275, 0.933], ["O", 0.9593, 0.5515, 0.7684], ["O", 0.6813, 0.0214, 0.6449], ["Nb", 0.3023, 0.2515, 0.6846], ["O", 0.9203, 0.6807, 0.7177], ["Nb", 0.8319, 0.0265, 0.9427], ["O", 0.5169, 0.0372, 0.6035], ["Nb", 0.9928, 0.3449, 0.6305], ["O", 0.3343, 0.6387, 0.9657], ["O", 0.8648, 0.8275, 0.6457], ["Nb", 0.31, 0.4786, 0.9407], ["O", 0.1752, 0.824, 0.6028], ["Nb", 0.0588, 0.6956, 0.7372], ["O", 0.6084, 0.477, 0.9158], ["Nb", 0.9468, 0.7693, 0.844], ["Nb", 0.9236, 0.0934, 0.8664], ["O", 0.5063, 0.0131, 0.9663], ["O", 0.535, 0.9678, 0.7102], ["O", 0.6695, 0.0292, 0.9237], ["O", 0.9278, 0.0763, 0.9069], ["Nb", 0.7007, 0.068, 0.6861], ["Nb", 0.3725, 0.9607, 0.692], ["O", 0.6459, 0.3475, 0.9668], ["Nb", 0.7592, 0.527, 0.8935], ["O", 0.5164, 0.2741, 0.6402], ["O", 0.5281, 0.1083, 0.8359], ["Nb", 0.9935, 0.6622, 0.9429], ["Si", 0.8739, 0.6853, 0.6359], ["O", 0.1197, 0.8237, 0.8604], ["O", 0.3023, 0.1694, 0.6023], ["O", 0.0173, 0.5031, 0.6024], ["O", 0.1417, 0.8151, 0.9648], ["O", 0.4758, 0.4811, 0.9658], ["O", 0.3142, 0.1111, 0.8686], ["O", 0.3462, 0.1759, 0.967], ["O", 0.9564, 0.8335, 0.8073], ["O", 0.096, 0.0869, 0.7839], ["O", 0.32, 0.3618, 0.8009], ["O", 0.0495, 0.2925, 0.7611], ["O", 0.0861, 0.5215, 0.7231], ["O", 0.3183, 0.8458, 0.6582], ["O", 0.8739, 0.4564, 0.9138], ["O", 0.8519, 0.6737, 0.6026], ["O", 0.7057, 0.3572, 0.8686], ["O", 0.5567, 0.1168, 0.67], ["Nb", 0.487, 0.3066, 0.9411], ["O", 0.1408, 0.3182, 0.6026], ["O", 0.6756, 0.8392, 0.6042], ["Nb", 0.1519, 0.1525, 0.6275], ["O", 0.7681, 0.6341, 0.8611], ["O", 0.9782, 0.0093, 0.9649], ["O", 0.1811, 0.2969, 0.7063], ["Nb", 0.3208, 0.9867, 0.8474], ["Nb", 0.6349, 0.1865, 0.6299], ["O", 0.3199, 0.6813, 0.6046], ["O", 0.8216, 0.3034, 0.65], ["O", 0.834, 0.1963, 0.6027], ["Nb", 0.1943, 0.7047, 0.6317], ["O", 0.1361, 0.5156, 0.6484], ["O", 0.9198, 0.9216, 0.8599], ["O", 0.6903, 0.8597, 0.9642], ["O", 0.5494, 0.6631, 0.6511], ["O", 0.3425, 0.1148, 0.7032], ["Nb", 0.1368, 0.2714, 0.8002], ["O", 0.7974, 0.2937, 0.8125], ["O", 0.1872, 0.077, 0.6594], ["O", 0.5199, 0.1713, 0.922], ["O", 0.5105, 0.4938, 0.6048], ["O", 0.8478, 0.6651, 0.9662], ["O", 0.3833, 0.8927, 0.9197]]}, "structure_after_r2scan": {"lattice_angstrom": [[9.228, 5.328, 0.0], [-9.228, 5.328, 0.0], [0.0, 0.0, 48.151]], "sites_fractional": [["Si", 0.0025, 0.5004, 0.5685], ["Si", 0.168, 0.8317, 0.5691], ["Si", 0.0006, 0.0006, 0.5683], ["Si", 0.163, 0.3313, 0.5688], ["Si", 0.3318, 0.668, 0.5703], ["Si", 0.3296, 0.1668, 0.5686], ["Si", 0.5019, 0.4983, 0.5707], ["Si", 0.6681, 0.8335, 0.57], ["Si", 0.502, 0.0047, 0.5691], ["Si", 0.6702, 0.3336, 0.5682], ["Si", 0.8368, 0.667, 0.569], ["Si", 0.833, 0.1706, 0.5688], ["C", 0.1676, 0.6666, 0.5555], ["C", 0.3333, 0.0008, 0.5566], ["C", 0.1654, 0.1675, 0.555], ["C", 0.3344, 0.5004, 0.558], ["C", 0.5007, 0.8346, 0.5576], ["C", 0.5005, 0.3326, 0.5567], ["C", 0.6676, 0.6662, 0.5571], ["C", 0.833, 0.0013, 0.5568], ["C", 0.667, 0.1668, 0.555], ["C", 0.8356, 0.5012, 0.5559], ["C", 0.0017, 0.8342, 0.5562], ["C", 1.0, 0.3339, 0.5553], ["Si", 0.1668, 0.6665, 0.5168], ["Si", 0.3333, 0.0001, 0.5171], ["Si", 0.1662, 0.1668, 0.5165], ["Si", 0.3336, 0.5001, 0.5176], ["Si", 0.5, 0.8335, 0.5175], ["Si", 0.4999, 0.3332, 0.5172], ["Si", 0.6665, 0.6663, 0.5174], ["Si", 0.8331, 0.0003, 0.5172], ["Si", 0.6666, 0.1664, 0.5165], ["Si", 0.8339, 0.5002, 0.5168], ["Si", 0.0004, 0.8334, 0.5169], ["Si", 0.9999, 0.3333, 0.5166], ["C", 0.1667, 0.5, 0.5039], ["C", 0.3333, 0.8333, 0.5039], ["C", 0.1667, 1.0, 0.5039], ["C", 0.3333, 0.3333, 0.5039], ["C", 0.5, 0.6667, 0.5039], ["C", 0.5, 0.1667, 0.5039], ["C", 0.6667, 0.5, 0.5039], ["C", 0.8333, 0.8333, 0.5039], ["C", 0.6667, 1.0, 0.5039], ["C", 0.8333, 0.3333, 0.5039], ["C", 0.0, 0.6667, 0.5039], ["C", 0.0, 0.1667, 0.5039], ["Si", 0.1667, 0.5, 0.4645], ["Si", 0.3333, 0.8333, 0.4645], ["Si", 0.1667, 1.0, 0.4645], ["Si", 0.3333, 0.3333, 0.4645], ["Si", 0.5, 0.6667, 0.4645], ["Si", 0.5, 0.1667, 0.4645], ["Si", 0.6667, 0.5, 0.4645], ["Si", 0.8333, 0.8333, 0.4645], ["Si", 0.6667, 1.0, 0.4645], ["Si", 0.8333, 0.3333, 0.4645], ["Si", 0.0, 0.6667, 0.4645], ["Si", 0.0, 0.1667, 0.4645], ["C", 0.1667, 0.6667, 0.4514], ["C", 0.3333, 0.0, 0.4514], ["C", 0.1667, 0.1667, 0.4514], ["C", 0.3333, 0.5, 0.4514], ["C", 0.5, 0.8333, 0.4514], ["C", 0.5, 0.3333, 0.4514], ["C", 0.6667, 0.6667, 0.4514], ["C", 0.8333, 0.0, 0.4514], ["C", 0.6667, 0.1667, 0.4514], ["C", 0.8333, 0.5, 0.4514], ["C", 0.0, 0.8333, 0.4514], ["C", 0.0, 0.3333, 0.4514], ["Si", 0.1667, 0.6667, 0.4122], ["Si", 0.3333, 0.0, 0.4122], ["Si", 0.1667, 0.1667, 0.4122], ["Si", 0.3333, 0.5, 0.4122], ["Si", 0.5, 0.8333, 0.4122], ["Si", 0.5, 0.3333, 0.4122], ["Si", 0.6667, 0.6667, 0.4122], ["Si", 0.8333, 0.0, 0.4122], ["Si", 0.6667, 0.1667, 0.4122], ["Si", 0.8333, 0.5, 0.4122], ["Si", 0.0, 0.8333, 0.4122], ["Si", 0.0, 0.3333, 0.4122], ["C", 1.0, 0.5, 0.3993], ["C", 0.1667, 0.8333, 0.3993], ["C", 0.0, 0.0, 0.3993], ["C", 0.1667, 0.3333, 0.3993], ["C", 0.3333, 0.6667, 0.3993], ["C", 0.3333, 0.1667, 0.3993], ["C", 0.5, 0.5, 0.3993], ["C", 0.6667, 0.8333, 0.3993], ["C", 0.5, 1.0, 0.3993], ["C", 0.6667, 0.3333, 0.3993], ["C", 0.8333, 0.6667, 0.3993], ["C", 0.8333, 0.1667, 0.3993], ["Si", 1.0, 0.5, 0.36], ["Si", 0.1667, 0.8333, 0.36], ["Si", 0.0, 0.0, 0.36], ["Si", 0.1667, 0.3333, 0.36], ["Si", 0.3333, 0.6667, 0.36], ["Si", 0.3333, 0.1667, 0.36], ["Si", 0.5, 0.5, 0.36], ["Si", 0.6667, 0.8333, 0.36], ["Si", 0.5, 1.0, 0.36], ["Si", 0.6667, 0.3333, 0.36], ["Si", 0.8333, 0.6667, 0.36], ["Si", 0.8333, 0.1667, 0.36], ["C", 0.1667, 0.6667, 0.3469], ["C", 0.3333, 0.0, 0.3469], ["C", 0.1667, 0.1667, 0.3469], ["C", 0.3333, 0.5, 0.3469], ["C", 0.5, 0.8333, 0.3469], ["C", 0.5, 0.3333, 0.3469], ["C", 0.6667, 0.6667, 0.3469], ["C", 0.8333, 0.0, 0.3469], ["C", 0.6667, 0.1667, 0.3469], ["C", 0.8333, 0.5, 0.3469], ["C", 0.0, 0.8333, 0.3469], ["C", 0.0, 0.3333, 0.3469], ["H", 0.1667, 0.6667, 0.3246], ["H", 0.3333, 0.0, 0.3246], ["H", 0.1667, 0.1667, 0.3246], ["H", 0.3333, 0.5, 0.3246], ["H", 0.5, 0.8333, 0.3246], ["H", 0.5, 0.3333, 0.3246], ["H", 0.6667, 0.6667, 0.3246], ["H", 0.8333, 0.0, 0.3246], ["H", 0.6667, 0.1667, 0.3246], ["H", 0.8333, 0.5, 0.3246], ["H", 0.0, 0.8333, 0.3246], ["H", 0.0, 0.3333, 0.3246], ["Si", 0.9981, 0.4993, 0.0003], ["Si", 0.1639, 0.8305, 0.9993], ["Si", 0.9969, 0.0004, 0.9994], ["Si", 0.1671, 0.3338, 0.0013], ["Si", 0.3335, 0.6614, 0.9993], ["Si", 0.3323, 0.1654, 0.0011], ["Si", 0.4956, 0.4961, 0.0002], ["Si", 0.6687, 0.8352, 0.9989], ["Si", 0.5001, 0.9999, 0.9999], ["Si", 0.6634, 0.3352, 0.0005], ["Si", 0.8336, 0.6649, 0.9997], ["Si", 0.8345, 0.1678, 0.0008], ["C", 0.1674, 0.6659, 0.0123], ["C", 0.3314, 0.9969, 0.0124], ["C", 0.1647, 0.1647, 0.0128], ["C", 0.3333, 0.4989, 0.0142], ["C", 0.5, 0.832, 0.0118], ["C", 0.4976, 0.3324, 0.0141], ["C", 0.6657, 0.6657, 0.0114], ["C", 0.8321, 0.0001, 0.0135], ["C", 0.6666, 0.1679, 0.0125], ["C", 0.8321, 0.4991, 0.0134], ["C", 0.9992, 0.8341, 0.0123], ["C", 0.9997, 0.3341, 0.0131], ["Si", 0.1671, 0.6666, 0.0519], ["Si", 0.3325, 0.9988, 0.052], ["Si", 0.1661, 0.166, 0.0522], ["Si", 0.3335, 0.4998, 0.0527], ["Si", 0.5, 0.8328, 0.0517], ["Si", 0.4994, 0.3334, 0.0527], ["Si", 0.6664, 0.6665, 0.0517], ["Si", 0.8329, 0.9998, 0.0524], ["Si", 0.6668, 0.167, 0.0521], ["Si", 0.833, 0.4998, 0.0523], ["Si", 0.9999, 0.8336, 0.0519], ["Si", 0.9998, 0.3337, 0.0524], ["C", 0.1667, 0.5, 0.0653], ["C", 0.3333, 0.8333, 0.0653], ["C", 0.1667, 1.0, 0.0653], ["C", 0.3333, 0.3333, 0.0653], ["C", 0.5, 0.6667, 0.0653], ["C", 0.5, 0.1667, 0.0653], ["C", 0.6667, 0.5, 0.0653], ["C", 0.8333, 0.8333, 0.0653], ["C", 0.6667, 1.0, 0.0653], ["C", 0.8333, 0.3333, 0.0653], ["C", 0.0, 0.6667, 0.0653], ["C", 0.0, 0.1667, 0.0653], ["Si", 0.1667, 0.5, 0.1046], ["Si", 0.3333, 0.8333, 0.1046], ["Si", 0.1667, 1.0, 0.1046], ["Si", 0.3333, 0.3333, 0.1046], ["Si", 0.5, 0.6667, 0.1046], ["Si", 0.5, 0.1667, 0.1046], ["Si", 0.6667, 0.5, 0.1046], ["Si", 0.8333, 0.8333, 0.1046], ["Si", 0.6667, 1.0, 0.1046], ["Si", 0.8333, 0.3333, 0.1046], ["Si", 0.0, 0.6667, 0.1046], ["Si", 0.0, 0.1667, 0.1046], ["C", 0.1667, 0.6667, 0.1177], ["C", 0.3333, 0.0, 0.1177], ["C", 0.1667, 0.1667, 0.1177], ["C", 0.3333, 0.5, 0.1177], ["C", 0.5, 0.8333, 0.1177], ["C", 0.5, 0.3333, 0.1177], ["C", 0.6667, 0.6667, 0.1177], ["C", 0.8333, 0.0, 0.1177], ["C", 0.6667, 0.1667, 0.1177], ["C", 0.8333, 0.5, 0.1177], ["C", 0.0, 0.8333, 0.1177], ["C", 0.0, 0.3333, 0.1177], ["Si", 0.1667, 0.6667, 0.1569], ["Si", 0.3333, 0.0, 0.1569], ["Si", 0.1667, 0.1667, 0.1569], ["Si", 0.3333, 0.5, 0.1569], ["Si", 0.5, 0.8333, 0.1569], ["Si", 0.5, 0.3333, 0.1569], ["Si", 0.6667, 0.6667, 0.1569], ["Si", 0.8333, 0.0, 0.1569], ["Si", 0.6667, 0.1667, 0.1569], ["Si", 0.8333, 0.5, 0.1569], ["Si", 0.0, 0.8333, 0.1569], ["Si", 0.0, 0.3333, 0.1569], ["C", 1.0, 0.5, 0.1698], ["C", 0.1667, 0.8333, 0.1698], ["C", 0.0, 0.0, 0.1698], ["C", 0.1667, 0.3333, 0.1698], ["C", 0.3333, 0.6667, 0.1698], ["C", 0.3333, 0.1667, 0.1698], ["C", 0.5, 0.5, 0.1698], ["C", 0.6667, 0.8333, 0.1698], ["C", 0.5, 1.0, 0.1698], ["C", 0.6667, 0.3333, 0.1698], ["C", 0.8333, 0.6667, 0.1698], ["C", 0.8333, 0.1667, 0.1698], ["Si", 1.0, 0.5, 0.2092], ["Si", 0.1667, 0.8333, 0.2092], ["Si", 0.0, 0.0, 0.2092], ["Si", 0.1667, 0.3333, 0.2092], ["Si", 0.3333, 0.6667, 0.2092], ["Si", 0.3333, 0.1667, 0.2092], ["Si", 0.5, 0.5, 0.2092], ["Si", 0.6667, 0.8333, 0.2092], ["Si", 0.5, 1.0, 0.2092], ["Si", 0.6667, 0.3333, 0.2092], ["Si", 0.8333, 0.6667, 0.2092], ["Si", 0.8333, 0.1667, 0.2092], ["C", 0.1667, 0.6667, 0.2223], ["C", 0.3333, 0.0, 0.2223], ["C", 0.1667, 0.1667, 0.2223], ["C", 0.3333, 0.5, 0.2223], ["C", 0.5, 0.8333, 0.2223], ["C", 0.5, 0.3333, 0.2223], ["C", 0.6667, 0.6667, 0.2223], ["C", 0.8333, 0.0, 0.2223], ["C", 0.6667, 0.1667, 0.2223], ["C", 0.8333, 0.5, 0.2223], ["C", 0.0, 0.8333, 0.2223], ["C", 0.0, 0.3333, 0.2223], ["H", 0.1667, 0.6667, 0.2445], ["H", 0.3333, 0.0, 0.2445], ["H", 0.1667, 0.1667, 0.2445], ["H", 0.3333, 0.5, 0.2445], ["H", 0.5, 0.8333, 0.2445], ["H", 0.5, 0.3333, 0.2445], ["H", 0.6667, 0.6667, 0.2445], ["H", 0.8333, 0.0, 0.2445], ["H", 0.6667, 0.1667, 0.2445], ["H", 0.8333, 0.5, 0.2445], ["H", 0.0, 0.8333, 0.2445], ["H", 0.0, 0.3333, 0.2445], ["Nb", 0.3146, 0.7243, 0.8946], ["O", 0.0099, 0.0074, 0.6025], ["O", 0.3457, 0.3329, 0.924], ["O", 0.0136, 0.1885, 0.6471], ["O", 0.7469, 0.9214, 0.683], ["Nb", 0.5254, 0.4476, 0.6432], ["O", 0.1304, 0.4282, 0.8099], ["O", 0.9918, 0.5067, 0.9661], ["O", 0.4843, 0.3965, 0.6857], ["Nb", 0.6965, 0.835, 0.6435], ["O", 0.057, 0.1664, 0.8381], ["O", 0.1273, 0.3763, 0.9183], ["O", 0.0159, 0.6804, 0.6457], ["O", 0.3969, 0.6227, 0.9105], ["O", 0.2437, 0.8021, 0.7137], ["O", 0.7354, 0.0232, 0.8542], ["O", 0.7285, 0.5377, 0.6485], ["O", 0.1345, 0.6419, 0.9159], ["O", 0.3909, 0.8495, 0.8642], ["O", 0.3043, 0.3305, 0.6485], ["O", 0.2336, 0.9557, 0.8103], ["O", 0.1136, 0.8384, 0.7614], ["O", 0.6853, 0.3295, 0.6017], ["Nb", 0.9799, 0.4584, 0.8039], ["O", 0.972, 0.5734, 0.8309], ["O", 0.8449, 0.1665, 0.9663], ["O", 0.9218, 0.2701, 0.8703], ["O", 0.8661, 0.2069, 0.7087], ["O", 0.9043, 0.6823, 0.9112], ["Nb", 0.0347, 0.429, 0.8942], ["Si", 0.1, 0.9163, 0.7888], ["Nb", 0.7168, 0.1942, 0.8462], ["O", 0.1751, 0.3427, 0.9677], ["Nb", 0.0479, 0.3146, 0.7264], ["O", 0.1771, 0.5573, 0.8703], ["Si", 0.5207, 0.017, 0.9332], ["O", 0.9892, 0.5409, 0.7701], ["O", 0.6764, 0.0102, 0.6435], ["Nb", 0.3051, 0.238, 0.685], ["O", 0.9264, 0.6483, 0.7181], ["Nb", 0.8297, 0.0174, 0.9432], ["O", 0.5146, 0.0316, 0.6032], ["Nb", 0.9928, 0.3365, 0.6304], ["O", 0.3351, 0.6353, 0.9658], ["O", 0.8644, 0.8191, 0.6456], ["Nb", 0.3127, 0.4743, 0.9414], ["O", 0.1742, 0.8194, 0.6028], ["Nb", 0.0725, 0.6765, 0.7368], ["O", 0.6118, 0.4637, 0.9155], ["Nb", 0.9511, 0.746, 0.8434], ["Nb", 0.9186, 0.0652, 0.8666], ["O", 0.5042, 0.0059, 0.9664], ["O", 0.5469, 0.9644, 0.7083], ["O", 0.6687, 0.0216, 0.9239], ["O", 0.922, 0.0529, 0.9068], ["Nb", 0.7114, 0.0718, 0.6839], ["Nb", 0.3785, 0.9473, 0.6911], ["O", 0.6453, 0.3434, 0.9669], ["Nb", 0.7604, 0.5024, 0.8933], ["O", 0.5164, 0.2683, 0.6395], ["O", 0.5319, 0.0917, 0.8333], ["Nb", 0.9992, 0.6576, 0.9433], ["Si", 0.8706, 0.6756, 0.6356], ["O", 0.124, 0.8147, 0.8607], ["O", 0.3034, 0.1656, 0.6023], ["O", 0.0164, 0.4981, 0.6027], ["O", 0.1444, 0.8128, 0.9647], ["O", 0.4764, 0.4783, 0.9658], ["O", 0.3218, 0.1034, 0.8665], ["O", 0.344, 0.1707, 0.9672], ["O", 0.9534, 0.7981, 0.8061], ["O", 0.0816, 0.0553, 0.7836], ["O", 0.3181, 0.3175, 0.8013], ["O", 0.0465, 0.2749, 0.7634], ["O", 0.1026, 0.5043, 0.724], ["O", 0.3176, 0.832, 0.6574], ["O", 0.8739, 0.4331, 0.9125], ["O", 0.8495, 0.6667, 0.6024], ["O", 0.7025, 0.3269, 0.8688], ["O", 0.5532, 0.1058, 0.6683], ["Nb", 0.4857, 0.2971, 0.9414], ["O", 0.1401, 0.3132, 0.6029], ["O", 0.6742, 0.8305, 0.604], ["Nb", 0.1525, 0.1446, 0.6272], ["O", 0.7748, 0.6054, 0.8601], ["O", 0.9777, 0.0051, 0.9654], ["O", 0.1836, 0.2747, 0.7086], ["Nb", 0.3265, 0.9757, 0.8459], ["Nb", 0.6341, 0.1789, 0.629], ["O", 0.3188, 0.6749, 0.6043], ["O", 0.8191, 0.2844, 0.6516], ["O", 0.8316, 0.1921, 0.6027], ["Nb", 0.1906, 0.695, 0.6307], ["O", 0.134, 0.5056, 0.6483], ["O", 0.9098, 0.8928, 0.8585], ["O", 0.688, 0.8536, 0.9646], ["O", 0.5509, 0.6555, 0.6518], ["O", 0.3428, 0.0973, 0.7024], ["Nb", 0.1356, 0.2416, 0.8008], ["O", 0.8114, 0.2749, 0.8123], ["O", 0.1874, 0.0674, 0.6587], ["O", 0.5142, 0.1592, 0.9223], ["O", 0.5091, 0.4892, 0.6049], ["O", 0.8509, 0.6612, 0.9659], ["O", 0.382, 0.8803, 0.92]]}, "definitions": "The barrier for holes is the channel's valence edge less the insulator's, and that for electrons is the insulator's conduction edge less the channel's. By our own rule, the glass's valence edge passes over one filled level for every 20 anions, which in oxides usually puts it 0.2 to 0.7 eV under the highest, and with nitrogen can put it further. Its conduction edge passes over up to as many empty levels that are spread over fewer than ten atoms.", "run_times": ["r²SCAN and HSE06 on the channel's crystal (8 atoms): 8 s on 16 vCPUs (Intel Xeon).", "melt, quench and vibrations of the glass with PET-MAD, 6 runs (100 atoms): 766 to 1,734 s each on 4 vCPUs (AMD EPYC, Intel Xeon).", "r²SCAN relaxation of the glass in the DFT code, 6 runs (100 atoms): 225 to 1,044 s each on 16 vCPUs (AMD EPYC, Intel Xeon).", "levels of the glass in the DFT code, once with HSE06 and twice with dielectric-dependent PBE0, 6 runs (100 atoms): 267 to 774 s each on 16 vCPUs (AMD EPYC, Intel Xeon).", "melt and quench of the insulator on the channel with PET-MAD, 10 runs (273 atoms): 707 to 6,303 s each on 16 vCPUs (AMD EPYC, Intel Xeon).", "r²SCAN relaxation of the stack in the DFT code, 10 runs (369 atoms): 244 to 943 s each on 16 vCPUs (AMD EPYC, Intel Xeon)."]}